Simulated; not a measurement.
{"material": "anatase TiO₂ with 2 La for Ti and 1 O vacancy in 8 formula units, in the lowest arrangement found, stress-free", "wanted": "its permittivity, soft modes and gap, as a capacitor's dielectric", "series": ["anatase TiO₂ with 2 M for Ti and 1 O vacancy in 8 formula units, in the lowest arrangement found, stress-free: M changes", "anatase TiO₂ with n times 2 La for Ti and 1 O vacancy, in the lowest arrangement found, stress-free: the share changes", "anatase TiO₂ with 2 La for Ti in 8 formula units, made neutral, in the lowest arrangement found, stress-free: what makes it neutral changes"], "method": "Plane-wave PAW DFT in VASP 6.6.1 (a patched build, r10 and r13), at 0 K and without spin, in a neutral periodic cell, Ti₆La₂O₁₅. It has a cutoff of 600 eV, mostly the GW potentials, a correction for Pulay stress, and 8 k-points, moved a quarter of a step off Γ. The learned potential PET-MAD relaxed all 13 distinct arrangements of the added and missing atoms. It then searched for distortions from 215 shaken starts, and PBEsol relaxed its lowest 5 minima and went on from the lowest. The arrangements had two searches, of which the second and longer favoured symmetric ones, and replaced the first only if PBEsol put it 3 meV per formula unit lower. Each functional relaxed the atoms and the lattice itself, and went on downhill wherever a vibration at Γ was unstable, alone or with a strain, whose stiffness was taken from the learned potential. So only distortions with this cell's period were tried. PBEsol had put 2 other forms of the anatase cell, with up to 4.0% less volume, within 7 meV per formula unit of its own, so r²SCAN+rVV10 and the LDA then relaxed them too. Since the functionals then had different forms of the anatase cell, r²SCAN+rVV10, PBEsol and the LDA each relaxed another functional's form too. Each functional's values are for the lowest minimum of this phase that it reached, to within 0.5 meV per formula unit, and any force constants that it takes from PBEsol are for PBEsol's own relaxation of that form or of its start. Force constants are by central differences: along all 66 directions in PBEsol, and along the soft and polar ones (36 in r²SCAN+rVV10 and 30 in the LDA) in the others, with PBEsol's between the rest. Optical permittivities and Born charges are by perturbation theory, which VASP doesn't have for meta-GGAs. So each permittivity that is labelled r²SCAN+rVV10 has that functional's structure and forces, but PBEsol's optical part and Born charges on that structure. For fields of 1 MV/cm, the atoms are relaxed at fixed strain under the field's forces on their zero-field Born charges, with the symmetry that the field leaves. Gaps are on a finer mesh through Γ. A hybrid's is for the r²SCAN+rVV10 structure, as PBEsol's gap there plus the hybrid's change from it on a coarse mesh. The dielectric-dependent hybrid is PBE0 with its share of exact exchange set to 1 over PBEsol's mean optical permittivity there.", "definitions": "Permittivities are relative and at fixed strain, for one domain with classical ions at 0 K, and have no part from moving walls, hopping defects or carriers. a, b and c are the conventional axes of the ideal anatase structure, as this cell deforms them. Where it shears them, values along a, b and c are along the three perpendicular directions that lie nearest to them. A mean is a third of the trace. A numerical range is for every force constant being 0.1 eV/Å² stiffer or softer, and a permittivity is given as over a value where a direction that carries a dipole is too flat to resolve. The permittivity between two fields is the change in electric displacement over the change in field, each applied to the relaxed cell. An axis's soft mode is the lowest transverse vibration that gives at least a tenth of the ions' permittivity along it, or else the one that gives most. Where several give about a tenth, a slight change in the forces can change which that is. A negative frequency is an imaginary one. A polar distortion is one that allows a polarisation which the ions on their ideal sites wouldn't, and may be only a dopant's off-centring. Shifts are from the nearest ideal sites, less the anions' mean shift. Their polarisation has no part from the electrons, and includes that of the atoms that move around a dopant or vacancy, which isn't ferroelectricity. Space groups hold within 0.012 Å, and coordinations are Hoppe's effective ones. A cell's framework is the bonds of the cations on Ti's sites, up to 1.3 times each one's mean length. The cell counts as its phase while it keeps most of the ideal framework's bonds, gains few others, and keeps roughly its shape, so it may be tilted, distorted, or rebuilt around a dopant.", "known_errors": ["Against measurements, where the first method is judged by marks that were set beforehand. In these checks alone, a cell with any polar distortion counts as having a 1/ε of 0, since none of the measured crystals is ferroelectric.", "1/ε of rutile, anatase, SnO₂ and GeO₂ at room temperature, in r²SCAN+rVV10, PBEsol and the LDA: 7 values are off by a mean 27%, 31% and 21%, or with signs −23%, −31% and −19% (mark 20%). That misses.", "1/ε of rutile, titanates and BaZrO₃ under 50 K, in r²SCAN+rVV10, PBEsol and the LDA: 6 values are off by a mean 32%, 49% and 31%, or with signs −27%, −49% and −2.7% (mark 20%). That misses.", "1/ε between undoped oxides or their axes, in r²SCAN+rVV10, PBEsol and the LDA: 20 changes are off by 23%, 24% and 26% of their mean size (mark 50%); the sign is right in 20, 20 and 20 of 20 (mark 80%). That passes. Scored again afterwards, with each polar cell's own permittivity: 20 changes are off by 24%, 26% and 26% of their mean size; the sign is right in 20, 19 and 20 of 20.", "1/ε with doping or alloying, in rutile, perovskites and MgO, where Al in rutile has only a sign, in r²SCAN+rVV10, PBEsol and the LDA: 7 changes are off by 132%, 122% and 136% of their mean size (mark 50%); the sign is right in 8, 5 and 7 of 10 (mark 80%). That misses. Scored again afterwards, with each polar cell's own permittivity: 7 changes are off by 62%, 72% and 63% of their mean size; the sign is right in 8, 6 and 7 of 10.", "SrTiO₃'s permittivity between ±1 MV/cm at room temperature, from a fit that is probably extrapolated, and which of two directions in rutile a field lowers more, in r²SCAN+rVV10, PBEsol and the LDA: 1 value is off by 39%, 54% and 17%, or with signs 39%, 54% and 17% (mark 30%); the sign is right in 1, 1 and 1 of 1 (mark 100%). That misses.", "Undoped oxides' soft modes at room temperature, in r²SCAN+rVV10, PBEsol and the LDA: 11 values are off by a mean 17%, 27% and 15%, or with signs −14%, −27% and −9% (mark 15%). That misses.", "Undoped oxides' lattice constants at room temperature, in r²SCAN+rVV10, PBEsol and the LDA: 12 values are off by a mean 0.2%, 0.3% and 1.2%, or with signs −0.2%, −0.3% and −1.2% (mark 0.5%). That passes.", "Undoped oxides' optical permittivity, which for the first method is PBEsol's on its structure, in r²SCAN+rVV10, PBEsol and the LDA: 7 values are off by a mean 15%, 16% and 15%, or with signs 15%, 16% and 15% (mark 10%). That misses.", "Undoped oxides' gaps, mostly optical ones, in HSE06, the dielectric-dependent hybrid, r²SCAN+rVV10, PBEsol and the LDA: 18 values are off by a mean 8%, 6%, 29%, 42% and 40%, or with signs −2.6%, 3.0%, −29%, −42% and −40% (mark 10%); 11 changes are off by 38%, 20%, 38%, 48% and 43% of their mean size (mark 50%); the sign is right in 10, 11, 10, 9 and 10 of 11 (mark 80%). That passes.", "A ferroelectric cell's permittivity is that of one frozen domain. So a dopant or strain that makes it more polar can lower it here, and yet raise it at room temperature, by bringing the Curie point nearer. No such permittivity has a check against measurements.", "A finer k-mesh moved a soft mode's force constant by up to 0.1 eV/Å² in rutile, anatase and SrTiO₃, which is about 3% of a permittivity of 100, and 30% of one of 1,000. Equivalent axes can differ by as much. Four cases were repeated whole on finer meshes, which moved their gaps by under 1%.", "In the first 63 repeats in Quantum ESPRESSO, with other potentials, PBEsol's 1/ε differed by a median 3%. Soft crystals differed more: KTaO₃'s permittivity was about 330 here and 2,500 there, and BaO's 109 and 75.", "A doped cell is one arrangement, and not an average over them. So the arrangement, and the cell's shape, can decide the sign of a change, and of a trend with the share.", "The learned potential slightly favours polar forms. Of the first 135 cells that were searched again from another seed, two ended lower, by 1 and 4 meV per formula unit. "], "doubts": ["Some of these results are doubtful; see the notes after them."], "static_permittivity_along_a_b_c": {"r²SCAN+rVV10": [29.5, 30.5, 22.3], "PBEsol": [16.8, 27.6, 15.8], "LDA": [33.5, 62.5, 26.1]}, "mean_static_permittivity": {"r²SCAN+rVV10": 27.4, "PBEsol": 20.1, "LDA": 40.7}, "principal_static_permittivities": {"r²SCAN+rVV10": [21.4, 27.5, 33.4], "PBEsol": [15.1, 17.4, 27.7], "LDA": [25.3, 34.2, 62.6]}, "optical_permittivity_along_a_b_c": {"PBEsol on the r²SCAN+rVV10 structure": [5.5, 5.39, 5.37], "PBEsol": [4.77, 5.19, 4.9], "LDA": [5.64, 5.86, 5.71]}, "along each form's most polarisable axis (b in r²SCAN+rVV10; b in PBEsol; b in the LDA)": {"static_permittivity's_numerical_range": {"r²SCAN+rVV10": [28.9, 34.7], "PBEsol": [27.0, 28.4], "LDA": [57.2, 82.3]}, "permittivity_between_fields_of_±1_MV_per_cm": {"r²SCAN+rVV10": 31.5, "PBEsol": 27.3, "LDA": 59.8}, "energy_stored_in_each_field_J_per_cm3": {"r²SCAN+rVV10": [1.27, 1.48], "PBEsol": [1.19, 1.13], "LDA": [2.24, 2.8]}}, "soft_mode_along_a_b_c_per_cm": {"r²SCAN+rVV10": [212, 265, 274], "PBEsol": [57, 153, 131], "LDA": [158, 60, 243]}, "its_share_of_the_ions'_permittivity": {"r²SCAN+rVV10": [0.13, 0.11, 0.09], "PBEsol": [0.16, 0.11, 0.12], "LDA": [0.21, 0.23, 0.22]}, "the_cell's_lowest_and_highest_optical_vibration_per_cm": {"PBEsol": [49, 865]}, "gap_eV": {"r²SCAN+rVV10": 2.65, "PBEsol": 2.57, "LDA": 2.31, "HSE06": 3.81, "dielectric-dependent hybrid": 3.95}, "dielectric-dependent_hybrid's_share_of_exact_exchange": 0.184, "space_group": {"r²SCAN+rVV10": "P1, whose arrangement is itself polar", "PBEsol": "P1, whose arrangement is itself polar", "LDA": "P1, with a polar distortion"}, "a_b_c_A": {"r²SCAN+rVV10": [3.762, 3.714, 11.027], "PBEsol": [3.985, 3.735, 10.85], "LDA": [3.782, 3.615, 10.803]}, "angles_deg": {"r²SCAN+rVV10": [99.9, 87.8, 90.6], "PBEsol": [89.3, 99.5, 95.2], "LDA": [99.5, 87.9, 89.1]}, "volume_per_formula_unit_A3": {"r²SCAN+rVV10": 37.91, "PBEsol": 39.66, "LDA": 36.38}, "what_explains_them_in_r²SCAN+rVV10": {"by_element": {"Ti": {"mean_bond_A": 1.894, "shortest_bond_A": 1.745, "coordination": 4.9, "largest_shift_A": 1.05, "mean_PBEsol_born_charge_along_a_b_c_e": [5.61, 5.35, 5.32]}, "La": {"mean_bond_A": 2.448, "shortest_bond_A": 2.347, "coordination": 6.7, "largest_shift_A": 0.97, "mean_PBEsol_born_charge_along_a_b_c_e": [4.33, 4.15, 4.58]}, "O": {"largest_shift_A": 1.25, "mean_PBEsol_born_charge_along_a_b_c_e": [-2.82, -2.7, -2.74]}}, "framework's_bonds": {"ideal": 45, "lost": 2, "new": 3}, "cations_on_the_sites_beside_each_anion_vacancy": ["La Ti Ti"], "valence_edge": {"over_the_mean_potential_at_the_oxygen_cores_eV": 122.46, "elements'_shares": {"O": 0.92, "Ti": 0.08}}, "conduction_edge": {"over_the_mean_potential_at_the_oxygen_cores_eV": 125.11, "elements'_shares": {"Ti": 0.97}}}, "changes": {"from": "anatase TiO₂, stress-free", "1000 over the mean static permittivity": {"r²SCAN+rVV10": 15.4, "PBEsol": 30.6, "LDA": 2.2, "methods_agree_on_the_sign": "yes"}, "the permittivity between fields of ±1 MV/cm along the most polarisable axis": {"r²SCAN+rVV10": -25.8, "PBEsol": -35.3, "LDA": 6.7, "methods_agree_on_the_sign": "no"}, "the gap, in eV": {"r²SCAN+rVV10": 0.1, "PBEsol": 0.43, "LDA": 0.2, "HSE06": 0.12, "dielectric-dependent hybrid": 0.45, "methods_agree_on_the_sign": "yes"}}, "r²SCAN+rVV10_structure": {"cell_A": [[3.744, 3.684, -0.27], [3.778, -3.712, 0.423], [-0.2, 0.877, -10.99]], "fractional_positions": {"Ti": "0.8897 0.6505 0.5040; 0.1996 0.2773 0.2250; 0.9975 0.9622 0.0033; 0.8576 0.1894 0.7248; 0.6713 0.8117 0.2189; 0.5079 0.4412 0.0085", "La": "0.4111 0.1385 0.4924; 0.3743 0.7085 0.7476", "O": "0.1482 0.3410 0.6731; 0.9798 0.9766 0.8271; 0.4557 0.0869 0.2691; 0.1846 0.2679 0.0481; 0.0708 0.3895 0.3865; 0.6794 0.9471 0.6267; 0.9768 0.0030 0.1936; 0.1704 0.8063 0.5593; 0.2728 0.7349 0.9611; 0.6194 0.3845 0.8310; 0.6878 0.4399 0.5871; 0.7684 0.6868 0.0503; 0.7265 0.7767 0.3814; 0.6819 0.1692 0.0259; 0.4185 0.5603 0.1973"}}, "notes_on_the_results": {"doubts": ["The anatase cell ends in a different form in each functional, so their values are for different structures, in which some distances differ by about 1.0 Å or more, even at one volume.", "From some starts the learned potential relaxed the anatase cell into another structure, which it put about 139 meV per formula unit lower, so that cell is probably only metastable.", "The anatase cell is partly rebuilt, since in r²SCAN+rVV10 and PBEsol its framework has 3 bonds that the ideal phase lacks.", "The anatase cell is partly rebuilt, since in the LDA its framework has 4 bonds that the ideal phase lacks.", "The functionals end in different forms of the anatase cell, whose framework's bonds number 46 in r²SCAN+rVV10, 45 in PBEsol and 48 in the LDA.", "The functionals differ more than twofold on the static permittivity along each form's most polarisable axis (b in r²SCAN+rVV10; b in PBEsol; b in the LDA).", "In the LDA the cell is polar, so its permittivity may be a frozen ferroelectric's, and far from that at room temperature."]}, "run_times": ["a search with the learned potential PET-MAD (23 atoms): 173 s on 16 vCPUs (AMD EPYC).", "a search with the learned potential PET-MAD (23 atoms): 298 s on 32 vCPUs (AMD EPYC).", "PBEsol relaxation in VASP, 10 runs (23 atoms): 191 to 612 s each on 16 vCPUs (AMD EPYC, Intel Xeon).", "PBEsol forces on displaced atoms in VASP, 15 runs (23 atoms): 1,094 to 2,416 s each on 16 vCPUs (AMD EPYC, Intel Xeon).", "r²SCAN+rVV10 relaxation in VASP, 9 runs (23 atoms): 668 to 1,259 s each on 16 vCPUs (AMD EPYC, Intel Xeon).", "PBEsol permittivity and Born charges by perturbation theory in VASP, 4 runs (23 atoms): 764 to 1,840 s each on 16 vCPUs (AMD EPYC, Intel Xeon).", "r²SCAN+rVV10 forces on displaced atoms in VASP, 24 runs (23 atoms): 489 to 2,013 s each on 16 vCPUs (AMD EPYC, Intel Xeon).", "LDA relaxation in VASP, 5 runs (23 atoms): 300 to 1,033 s each on 16 vCPUs (AMD EPYC, Intel Xeon).", "LDA forces on displaced atoms in VASP, 14 runs (23 atoms): 103 to 1,527 s each on 16 vCPUs (AMD EPYC, Intel Xeon).", "r²SCAN+rVV10 relaxation under constant forces in VASP, 2 runs (23 atoms): 737 to 1,322 s each on 16 vCPUs (AMD EPYC, Intel Xeon).", "r²SCAN+rVV10 levels on a fine mesh in VASP (23 atoms): 940 s on 16 vCPUs (AMD EPYC).", "PBEsol relaxation under constant forces in VASP, 2 runs (23 atoms): 179 to 451 s each on 16 vCPUs (AMD EPYC).", "PBEsol levels on a fine mesh in VASP, 3 runs (23 atoms): 248 to 304 s each on 16 vCPUs (AMD EPYC, Intel Xeon).", "LDA permittivity and Born charges by perturbation theory in VASP (23 atoms): 1,311 s on 16 vCPUs (Intel Xeon).", "LDA relaxation under constant forces in VASP, 2 runs (23 atoms): 160 to 333 s each on 16 vCPUs (AMD EPYC, Intel Xeon).", "LDA levels on a fine mesh in VASP (23 atoms): 193 s on 16 vCPUs (Intel Xeon).", "HSE06 single point in VASP, 2 runs (23 atoms): 613 to 744 s each on 32 vCPUs (AMD EPYC).", "dielectric-dependent hybrid single point in VASP (23 atoms): 486 s on 32 vCPUs (Intel Xeon).", "a relaxation with the learned potential PET-MAD (23 atoms): 57 s on 8 vCPUs (Intel Xeon)."]}